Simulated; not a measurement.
{"formula": "Rb2ZrF6", "space_group": "P-3m1", "property": "relaxed structure and ground state", "method": {"name": "vdW-DF2", "program": "VASP 6.6.1", "in_general": "The crystal is relaxed with density functional theory in VASP, a plane-wave PAW code, using vdW-DF2, a nonlocal van der Waals functional, with spin. DFT starts from a learned potential's guess (PET-MAD or PET-OMat) where that lies near the starting structure, and from the starting structure too where the guess goes far. A few collinear magnetic orders are tried wherever a moment survives, and the relaxation keeps the starting symmetry unless such an order lowers it. All this is at 0 K, for perfectly ordered crystals, without zero-point energy, spin–orbit coupling or a Hubbard U. VASP gives the energies, forces and stresses, and our own optimiser moves the atoms and the cell, with the stress corrected for the finite cutoff."}, "values": {"volume_Å3_per_atom": 18.21, "density_g_per_cm3": 3.81, "formation_energy_eV_per_atom": -3.702, "band_gap_eV": 6.61, "least_direct_gap_eV": 6.63, "magnetic_order": "none"}, "structure": {"cell": {"a": 6.241, "c": 4.858}, "sites": [["Rb", "2d", "1/3", "2/3", 0.3057], ["Zr", "1a", 0, 0, 0], ["F", "6i", 0.159, 0.841, 0.7687]], "relaxed_in": "vdW-DF2", "starting_structure": "a measured one from the Crystallography Open Database", "before_relaxation": {"space_group": "P-3m1", "cell": {"a": 6.16, "c": 4.82}, "sites": [["Rb", "2d", "1/3", "2/3", 0.309], ["Zr", "1a", 0, 0, 0], ["F", "6i", 0.167, 0.833, 0.794]]}}, "measured": ["Measured at an unlisted temperature: a = 6.160 Å and c = 4.820 Å (Bode and Teufer, Zeitschrift für anorganische und allgemeine Chemie 283, 18, 1956; COD 1534286). The relaxed volume is 3.5% larger. In the measured cell, the relaxed fractional coordinates put every atom within 0.15 Å of its measured place."], "notes_on_the_results": {"notes": ["Relaxed Rb₂ZrF₆: space group P-3m1, 9 atoms in the primitive cell, 18.21 Å³ per atom, 3.81 g/cm³", "Neighbours: Rb has 12 F (3 at 2.93, 6 at 3.14 and 3 at 3.22 Å) [RbF₁₂ anticuboctahedron]. Zr has 6 F at 2.05 Å [ZrF₆ octahedron]. F has 1 Zr at 2.05 Å and 4 Rb (1 at 2.93, 2 at 3.14 and 1 at 3.22 Å). The shortest Rb–Zr distance is 3.90 Å.", "DFT ends in this structure both from the starting structure and from a learned potential's guess.", "Formation energy: −3.702 eV per atom, from bcc Rb (space group Im-3m), hcp Zr (space group P6_3/mmc) and F₂ molecules.", "Magnetism: no moments survive from a start with parallel spins.", "Band gap (vdW-DF2): 6.61 eV, indirect, from a point near k = (0, 0.26, 0.33) to Γ. The least direct gap is 6.63 eV, at Γ. Here k is in the reciprocal axes of the conventional cell."]}, "run_times": {"this_calculation": ["VASP, vdW-DF2 single point, 3 runs (9 atoms): from 63 s (150 k-points) to 65 s (36 k-points, spin-polarised, light settings) on 16 vCPUs (AMD EPYC), summing to 3.2 min.", "The learned potential PET-OMat, finite-difference Hessian to precondition DFT's relaxation, 2 runs (9 atoms): 8 to 9 s each on 4 vCPUs (AMD EPYC).", "VASP, vdW-DF2 relaxation, 2 runs (9 atoms, 36 k-points, 4 steps): 2.6 to 2.7 min each on 16 vCPUs (AMD EPYC).", "VASP, vdW-DF2 single point with band energies (9 atoms, 80 k-points, bands at 84 k-points): 94 s on 16 vCPUs (AMD EPYC).", "Together these used 2.7 vCPU-hours."]}}